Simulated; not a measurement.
{"step": "RuH* → Ru* + H*", "face": "CsCl-type RuSi(110)", "about": "Part of a network of reactions for the thermal atomic layer deposition of RuSi on itself. The slab was cut from the crystal at rev-vdW-DF2's lattice (a = 2.931 Å), and is 6.3 Å thick, with its lowest 50% of atoms held and Ru and Si outermost. In rev-vdW-DF2 it had the lowest surface energy of 8 endings of 5 low-index faces that aren't polar, each in its smallest cell, at chemical potentials midway between those of the film's equilibria with its two neighbouring solids. In rev-vdW-DF2's tests of this slab with Cl, CO and an adatom, a finer k-mesh than the energies' moved an energy of adsorption by up to 0.03 eV (1.5%), a wider cell (where the site was the same) by 0.02 eV (1.1%), and more held layers by 0.04 eV (2.2%), where the percentages are of those energies' mean size. The film is taken to be this form of the crystal, though it may grow in another, or be amorphous.", "method": "Plane-wave PAW DFT in our DFT code. rev-vdW-DF2 made the structures and vibrations, from starts that learned potentials proposed, and r²SCAN+rVV10, optB88-vdW and RPBE are single points on those structures. optB88-vdW is close kin to rev-vdW-DF2, so their agreement shows little, and RPBE has no dispersion, so it binds large fragments too weakly. A star marks what is adsorbed. Each fragment is alone in its cell on a clean face, where a film that grows is crowded and rough. Energies are electronic, with no zero-point energy unless they say so. The slab is Ru32Si32, with its lowest 32 atoms held, in a cell of 0.97 nm² by 20 Å, with a dipole correction. Its k-mesh is 2×2 shifted for structures and 3×3 for energies, which are extrapolated from a Gaussian smearing of 0.2 eV. Each energy had a search for lower electronic states. rev-vdW-DF2's also tested for a magnet, and the other methods have spin only where it found one. Wavenumbers are with the slab held still, so by the reduced mass the stretch of a bond to one of its atoms is too low, by up to about half where that atom is much the lighter. Reactants and products are each at their lowest found, and apart, from runs that aren't among those timed here. Atoms count as bonded within 1.22 times the sum of their covalent radii plus 0.1 Å, and hollows of different stacking aren't told apart.", "search": "The learned potential PET-MAD began 18 scans and 40 guesses with the bonds half made, and refined the lowest, which it also tried at 24 other places. Another learned potential climbed from 32 copies of the lowest tops. DFT tried 3 of the lowest paths, and a lower one may exist. Moves between sites and conformers are taken to be faster than the step. One calculator jumped between all these structures, which is the likely cause of any warning on its trajectory's energy.", "known_errors": ["Against 15 barriers of small molecules on Ru, Rh, Ir and NiAl, derived from measurements (three are those of functionals that match molecular beams, one of them RPBE), the mean absolute error was 0.41 eV (46% of the mean size) in rev-vdW-DF2, 0.50 (55%) in r²SCAN+rVV10, 0.35 (39%) in optB88-vdW and 0.16 (18%) in RPBE. On average rev-vdW-DF2 put the 7 from the gas 0.56 eV (77%) too low, the 5 splittings on the surface 0.29 eV (31%) too low and the 3 recombinations 0.28 eV (22%) too high. In rev-vdW-DF2, 29 differences between them of over 0.2 eV (0.87 on average) were 58% off, and 86% had the right sign. So rev-vdW-DF2 missed our pass mark (0.2 eV and 25%, with differences under 50% off and 85% right in sign). RPBE met it. Trends between faces are barely tested. No measured case had a halogen, a precursor or a large ligand, or was on Mo or a silicide.", "In all 26 whole reactions that were checked against tabulated enthalpies (of metal halides, carbonyls and RuO₄), all four methods put the way from the gaseous precursor to the film too far uphill, by a mean 1.6 to 1.9 eV a molecule (47% to 57% of the mean size). Their spread doesn't show this error, and how it's shared among the steps is unknown.", "A random 162 steps were searched again on PET-MAD alone, about three times as hard and from another seed. In rev-vdW-DF2 its top was over 0.1 eV lower (about 14% of a typical barrier) in 24, and that much higher in 11. Only 10 of the lower ones were converged saddles that lead to the products, and those were at most 0.5 eV lower.", "As a test of the program alone, VASP made r²SCAN+rVV10 single points on the same structures for 1099 steps of smaller fragments without spin. Its barriers differed from our DFT code's by a mean 0.004 eV (0.6% of their mean size), and by at most 0.03."], "outcome": "The top is a saddle that was converged on DFT's forces, with a negative curvature along its mode. DFT relaxations from its two sides gave the structures before and after it. Those could stop at 0.05 eV/Å, so either may be a shelf and no true minimum.", "top_above_the_reactants_eV": {"rev-vdW-DF2": 0.46, "r²SCAN+rVV10": 0.35, "optB88-vdW": 0.47, "RPBE": 0.47, "range": "0.12 eV, 27% of their mean size (0.12 eV without RPBE)"}, "reaction_energy_eV": {"rev-vdW-DF2": 0.25, "r²SCAN+rVV10": 0.07, "optB88-vdW": 0.24, "RPBE": 0.23, "range": "0.18 eV, 91% of their mean size (0.18 eV without RPBE)", "signs": "agree"}, "rates": {"about": "By transition-state theory, at kT/h over the highest in free energy of the top and the two sides, with no tunnelling, diffusion or count of equivalent paths. Where two fragments meet, a constant is per site, and is to be multiplied by both coverages. The adsorbate's atoms vibrate harmonically on a rigid slab, with imaginary modes and those under 50 cm⁻¹ raised to that, which understates the entropy of what is loosely bound.", "°C": [200, 300, 400], "forward": {"rev-vdW-DF2_zero_point_change_to_the_top_eV": -0.08, "rev-vdW-DF2_prefactor_over_the_top_at_300_°C_per_s": "6.8e+12", "log10_rate_constant_per_s": {"rev-vdW-DF2": [8.7, 9.4, 10.0], "r²SCAN+rVV10": [9.9, 10.5, 10.9], "optB88-vdW": [8.6, 9.4, 10.0], "RPBE": [8.6, 9.4, 9.9], "range": [1.3, 1.1, 1.0], "range_without_RPBE": [1.3, 1.1, 0.9]}}, "backward": {"rev-vdW-DF2_zero_point_change_to_the_top_eV": -0.06, "rev-vdW-DF2_prefactor_over_the_top_at_300_°C_per_s": "4.0e+12", "log10_rate_constant_per_s": {"rev-vdW-DF2": [11.0, 11.3, 11.5], "r²SCAN+rVV10": [10.4, 10.8, 11.1], "optB88-vdW": [10.8, 11.2, 11.4], "RPBE": [10.7, 11.0, 11.3], "range": [0.6, 0.5, 0.4], "range_without_RPBE": [0.6, 0.5, 0.4]}}}, "in_rev-vdW-DF2": {"apart": {"RuH*": "Ru to 2 Ru and 2 Si; H to 1 Ru", "Ru*": "Ru to 2 Ru and 2 Si", "H*": "H to 1 Ru"}, "along_the_path": {"before": {"eV_against_the_top_on_the_structures_mesh": -0.41, "parting_Ru1–H2_Å": 1.77, "bonded": "Ru to 2 Ru and 2 Si; H to 1 Ru"}, "top": {"eV_against_the_top_on_the_structures_mesh": 0.0, "parting_Ru1–H2_Å": 2.03, "bonded": "Ru to 2 Ru and 2 Si; H to 1 Ru"}, "after": {"eV_against_the_top_on_the_structures_mesh": -0.16, "parting_Ru1–H2_Å": 3.58, "bonded": "Ru to 2 Ru and 2 Si; H to 1 Ru"}}, "at_the_top": {"bonds_to_the_slab_Å": {"Ru1–Si(s)": [2.22, 2.33], "Ru1–Ru(s)": [2.52, 2.88], "H2–Ru(s)": [1.82]}, "bader_charge_e": -0.77, "bader_charges_e": {"Ru1": -0.56, "H2": -0.21}, "work_function_eV": {"clean": 5.14, "with_it": 4.88}, "d_band_centre_of_the_bonded_atoms_when_clean_eV": -1.33, "moment_of_the_cell_μB": 0.85, "largest_move_of_a_slab_atom_Å": 0.3, "wavenumbers_cm-1": "105i 113 161 207 486 1000", "structure_Å": "Ru1 0.00 0.00 1.49; H2 0.13 -2.02 1.34; Si(s) -1.20 -0.93 -0.13; Si(s) 0.85 1.70 0.16; Ru(s) -1.80 1.56 -0.13; Ru(s) 1.73 -0.85 -0.14; Ru(s) -0.03 -3.16 -0.07"}}, "run_times": ["a search for a fragment's poses with the learned potential PET-MAD (66 atoms): 89 s on 16 vCPUs (Intel Xeon).", "a search for a step's saddles with the learned potential PET-MAD (66 atoms): 672 s on 16 vCPUs (Intel Xeon).", "rev-vdW-DF2 search for a saddle and its ends in our DFT code, with the learned potential PET-MAD choosing the steps (66 atoms): 1,313 s on 16 vCPUs (AMD EPYC).", "rev-vdW-DF2 relaxation of a slab in our DFT code (64 atoms): 22 s on 16 vCPUs (AMD EPYC).", "rev-vdW-DF2 single point on a slab in our DFT code, with a search for lower electronic states, 3 runs (64 to 66 atoms): 17 to 220 s each on 16 vCPUs (AMD EPYC).", "r²SCAN+rVV10 single point on a slab in our DFT code, with a search for lower electronic states, 2 runs (64 to 66 atoms): 117 to 209 s each on 16 vCPUs (AMD EPYC, Intel Xeon).", "optB88-vdW single point on a slab in our DFT code, with a search for lower electronic states, 2 runs (64 to 66 atoms): 28 to 140 s each on 16 vCPUs (AMD EPYC).", "RPBE single point on a slab in our DFT code, with a search for lower electronic states, 2 runs (64 to 66 atoms): 24 to 101 s each on 16 vCPUs (AMD EPYC).", "searches for saddles and their ends with a learned potential, and not DFT (66 atoms): 14 s on one shared H100.", "rev-vdW-DF2 force constants of an adsorbate by finite differences in our DFT code (66 atoms): 207 s on 16 vCPUs (AMD EPYC)."]}